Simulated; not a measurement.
{"formula": "ZrSe2", "space_group": "P6_3/mmc", "property": "spin–orbit splittings at the band edges", "method": {"name": "r²SCAN with spin–orbit coupling", "program": "dft", "known_error": "In our tests on 11 semiconductors with no atom heavier than tellurium, r²SCAN's split-off energies were typically 5% under the measured ones (in Carrier and Wei, arXiv:cond-mat/0403409), while its gaps are usually too narrow, and its spin splittings have had only one test against measurement (Sakano et al., arXiv:1205.3005)."}, "notes": ["The bands, and so the gap, were made self-consistent with spin–orbit coupling, with no atom moved.", "The crystal has an inversion, which with time reversal keeps every level twofold, so no band's spins are split.", "Coordinates of k are in the reciprocal axes of the conventional cell."], "caution": "The crystal's structure or ground state is in some doubt; see the notes after the results.", "values": {"r²SCAN_gap_without_the_coupling_eV": 0.19, "r²SCAN_gap_with_the_coupling_eV": 0.13, "valence_top_at": "Γ", "conduction_bottom_at": "near k = (0.39, 0.01, 0)", "valence_spin_splitting_meV": 0, "valence_spin_splitting_coefficient_α_eV_Å": 0, "conduction_spin_splitting_meV": 0, "conduction_spin_splitting_coefficient_α_eV_Å": 0}, "measured": ["Measured on ZrSe2 (1T, P-3m1): band gap 1.2 eV.", "Measured on ZrSe2 (P-3m1): band gap 1.18 eV."], "structure": {"cell": {"a": 3.737, "c": 25.213}, "sites": [["Zr", "2a", 0, 0, 0], ["Zr", "2b", 0, 0, 0.25], ["Se", "4f", "1/3", "2/3", 0.0631], ["Se", "4f", "1/3", "2/3", 0.684]], "relaxed_in": "r²SCAN+rVV10", "starting_structure": "a calculated one from the Alexandria database"}, "ground_state": {"method": "r²SCAN+rVV10", "program": "dft", "energy_above_hull_meV_per_atom": 86, "magnetic_order": "none"}, "notes_on_the_results": {"notes": ["Without the coupling, neither edge is a threefold level that lies clear of the other bands, so no split-off energy is given.", "The remaining notes are on the crystal's structure and ground state.", "The crystal lies 86 meV per atom above another structure of this formula, one from the Materials Project in space group P-3m1.", "In r²SCAN+rVV10, a gap as narrow as this crystal's is often half the real one, or less."]}, "run_times": {"this_property": ["r²SCAN single point, 2 runs (12 atoms): 7 s (36 k-points) and 9 s (200 k-points) on 4 vCPUs.", "r²SCAN single point with band energies (12 atoms, 162 k-points, bands at 67 k-points): 12 s on 16 vCPUs (Intel Xeon).", "r²SCAN single point with band energies, 2 runs (12 atoms, 162 k-points): 20 s (bands at 20 k-points) and 21 s (bands at 23 k-points) on 4 vCPUs (Intel Xeon).", "r²SCAN+SOC single point with band energies (12 atoms, 98 k-points, with a search for the band edges over many further k-points): 15 s on 16 vCPUs (AMD EPYC).", "Together these used 11 vCPU-minutes."]}}